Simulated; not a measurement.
{"material": "amorphous Ti₄₀Al₃₅C₂₅", "nominal_atomic_percent": {"Al": 35, "C": 25, "Ti": 40}, "how_its_cells_were_made": "The learned potential PET-MAD-S 1.6 cooled 6 melts of about 100 atoms (starting temperature 3000 to 3300 K) at 82 to 280 K/ps, with its pressure corrected to DFT's, to 45% of their starting temperature, and then to 300 K in a few ps. VASP, in r²SCAN at one k-point, without spin, then relaxed each glass's atoms and volume at 0 K. So fast a quench leaves more disorder than a real glass has, and the composition may really crystallise or unmix.", "cell": "Number 6 of 6. One cell's values scatter about the glass's.", "atoms_in_the_cell": {"Al": 36, "C": 26, "Ti": 41}, "structure": {"method": "A learned potential's quench, relaxed in r²SCAN by VASP.", "cubic_cell_side_angstrom": 11.277, "positions_angstrom": {"Al": [[7.28, 8.0, 8.3], [5.64, 0.92, 6.12], [6.02, 0.7, 2.5], [10.86, 3.34, 2.02], [3.1, 8.6, 9.28], [0.73, 5.89, 5.31], [8.86, 9.07, 6.41], [2.92, 8.69, 5.83], [8.61, 7.57, 4.13], [3.1, 4.38, 2.74], [8.02, 10.45, 8.99], [4.68, 4.34, 6.27], [1.18, 3.55, 4.58], [1.95, 2.35, 1.13], [9.29, 4.39, 11.05], [9.89, 7.83, 9.08], [5.67, 8.06, 4.65], [9.65, 2.06, 5.12], [10.18, 10.63, 4.54], [0.45, 1.25, 3.5], [8.19, 3.64, 2.15], [8.17, 0.43, 6.63], [1.29, 5.12, 0.81], [0.68, 7.68, 10.78], [3.09, 2.73, 9.21], [1.11, 7.18, 2.57], [3.29, 8.71, 3.15], [9.46, 1.72, 0.28], [0.9, 9.85, 3.0], [2.15, 2.14, 6.69], [4.55, 10.57, 4.6], [11.25, 5.43, 9.29], [8.78, 6.2, 1.92], [4.87, 9.88, 1.28], [0.64, 9.91, 7.87], [5.54, 3.23, 2.18]], "C": [[3.65, 2.44, 2.13], [7.18, 3.34, 8.89], [6.9, 0.55, 10.04], [4.86, 2.74, 10.21], [9.54, 11.03, 1.0], [2.46, 6.78, 6.27], [5.75, 2.82, 5.73], [1.29, 9.45, 9.81], [4.74, 5.65, 10.9], [6.27, 6.27, 8.22], [1.6, 0.31, 7.4], [10.99, 1.09, 10.15], [2.04, 1.72, 4.63], [7.42, 4.12, 10.11], [5.3, 6.12, 5.39], [10.09, 8.27, 11.05], [10.66, 8.5, 7.27], [9.37, 1.97, 7.14], [3.88, 8.42, 11.13], [3.9, 0.49, 9.34], [0.3, 5.5, 7.31], [8.7, 4.92, 6.67], [2.32, 0.33, 0.58], [6.4, 9.06, 0.27], [4.95, 7.27, 2.87], [4.89, 8.92, 8.31]], "Ti": [[6.67, 5.28, 0.4], [8.12, 5.46, 8.73], [9.92, 9.1, 1.72], [5.41, 7.39, 10.11], [3.92, 3.92, 0.28], [2.76, 5.9, 9.93], [0.39, 3.04, 10.39], [8.07, 8.04, 10.91], [11.09, 1.17, 8.01], [6.16, 9.73, 6.76], [7.48, 10.31, 4.25], [0.1, 8.37, 5.16], [9.93, 6.57, 6.81], [3.67, 10.81, 7.56], [2.96, 0.35, 2.61], [5.39, 4.55, 9.19], [5.36, 10.17, 9.89], [9.01, 0.91, 2.7], [2.2, 4.74, 7.39], [1.82, 11.09, 5.36], [6.77, 2.43, 11.16], [8.69, 1.9, 9.13], [9.19, 4.67, 4.54], [1.23, 7.32, 7.79], [2.28, 9.51, 0.55], [7.05, 2.47, 4.26], [5.71, 1.52, 8.73], [10.52, 3.81, 6.98], [6.73, 8.01, 2.04], [6.07, 5.52, 3.54], [7.13, 6.28, 6.24], [4.21, 1.05, 0.12], [7.54, 10.83, 0.45], [3.41, 6.24, 4.55], [4.04, 2.36, 4.36], [7.59, 3.22, 6.85], [10.37, 10.32, 10.37], [1.81, 0.25, 9.84], [4.56, 7.0, 7.27], [3.79, 6.74, 1.24], [0.28, 0.45, 1.04]]}}, "density": {"method": "The volume that VASP's r²SCAN gave after the learned potential's quench.", "known_error": "Against 31 measured amorphous metals it was 3% high on average, and its root-mean-square error in a change was 9%.", "g_per_cm3": 3.76}, "resistivity": {"method": "Calculated by the Kubo–Greenwood formula, in r²SCAN without spin, by our plane-wave PAW DFT code, at 500 eV on a shifted 3×3×3 mesh. The formula's delta function is broadened to a half-width of 0.1 eV at 1/e of its height. The conductivity is averaged over the axes. The structure is VASP's relaxed one, with no thermal motion, so the temperature enters only by the Fermi function. Spin–orbit coupling, localisation beyond the cell, and a real sample's impurities, voids and surfaces are left out.", "known_error": "It narrowly missed our bar on 93 measured amorphous metals with under 40% of Mn, Fe and Co. It was about 10% low on average, and the root-mean-square error of the logarithm was 26% (32% among films), against 53% for one constant. By a split made afterwards, the 71 that are based on transition metals give 21% against 28%, with 83% of clearly different pairs in the right order, where our bar is 85%. All ten that measure over 300 µΩ cm came out at 0.4 to 0.7 of that. Only one of the 93 held nitrogen, and none was a boride or phosphide of an early transition metal.", "cautions": ["Some of these results are doubtful; see the notes after them."], "at_300_k_microohm_cm": 235.0, "at_other_broadenings_microohm_cm": {"0.05 eV": 257.0, "0.2 eV": 228.0, "0.4 eV": 215.0}, "notes_on_the_results": {"cautions": ["In this cell, the program found no broadening at which the conductivity is level at 300 K.", "The ten checked alloys that were calculated at over 200 µΩ cm came out at 0.5 to 1.4 of their measured values, and mostly too low."]}}, "density_of_states": {"method": "Our sums over the same levels, in r²SCAN without spin, by our plane-wave PAW DFT code, each broadened by exp(−x²/s²) with s = 0.15 eV, and counting both spins.", "known_error": "It wasn't checked against measurements. A measured Sommerfeld coefficient is larger than the bare one, by the electrons' coupling to vibrations and spins.", "at_the_fermi_level_per_ev_and_atom": 0.48}, "run_times": ["r²SCAN ground state and Kubo–Greenwood sums in our DFT code (103 atoms): 132 s on 16 vCPUs (AMD EPYC)."]}